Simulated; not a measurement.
{"formula": "Ti2Au2In", "space_group": "P4/mbm", "property": "orbital make-up of the electronic states", "method": {"name": "r²SCAN, with Löwdin's projections of the states", "program": "our DFT code", "known_error": "In our tests on 61 crystals, our DFT code and VASP agreed within 0.05 eV on a centre and 1 point on a share nine times in ten, but another choice of orbitals often changes a share by 10 to 60% of itself, and typically moves a centre by 0.1 eV, or by 0.3 for an early metal's d and 0.7 for a metal's p."}, "notes": ["Our DFT code projects the states on free atoms' orbitals, made orthogonal by Löwdin's method, and our own script averages over energy, so counts and shares are approximate.", "A shell's centre is the mean energy of the middle 80% of its filled states, over all its element's atoms, and its marks are the means around their 10% and 90% points. Its count includes its share of the bonds, so a formally empty shell has one too.", "Energies are from the Fermi level, and states are counted down to −12 eV, or −17 for Ti 3d, In 5s and In 5p. A shell may have gaps between its marks, so its centre is a mean and needn't be a level. Weight in a distant band can pull a mark far out, and the centre too.", "Densities of states are of both spins, and are converged to about 5%, except beside narrow peaks and in dips. Those at the Fermi level are averaged over about 0.1 eV, so beside a steep edge they take in its tail.", "The rest of the states lies in shells that aren't named, such as most elements' outer s, or in no orbital, as between the atoms. Most metals' empty p shells aren't projected on, so their neighbours' counts and shares take in part of that weight.", "These states are calculated without spin–orbit coupling, which would split Au 5d and In 5p.", "The remaining notes are on the crystal's structure and ground state.", "r²SCAN can give a metal moments that are too large, or that the real one lacks, and can choose the wrong order."], "values": {"filled_shells": {"Ti 3d": {"electrons_per_atom": 2.9, "centre_eV": -2.02, "lower_mark_eV": -6.1, "upper_mark_eV": -0.4}, "Au 5d": {"electrons_per_atom": 9.5, "centre_eV": -5.72, "lower_mark_eV": -6.8, "upper_mark_eV": -4.3}, "In 5s": {"electrons_per_atom": 1.2, "centre_eV": -6.3, "lower_mark_eV": -8.8, "upper_mark_eV": -2.7}, "In 5p": {"electrons_per_atom": 2.6, "centre_eV": -3.41, "lower_mark_eV": -7.2, "upper_mark_eV": -1.0}}, "states_at_the_fermi_level_per_eV_per_atom": 0.38, "mean_states_per_eV_per_atom_in_ranges_from_the_fermi_level": {"−1.5 to 0 eV": 0.63, "−0.3 to 0 eV": 0.29, "0 to 0.3 eV": 0.79, "0 to 1.5 eV": 1.41}, "shares_at_the_fermi_level_percent": {"Ti 3d": 72, "Au 5d": 7, "In 5p": 6, "In 5s": 1, "the rest": 14}, "states_at_the_fermi_level_per_eV_per_atom_of_its_element": {"Ti 3d": 0.69, "Au 5d": 0.064, "In 5s": 0.028, "In 5p": 0.11}}, "structure": {"cell": {"a": 7.55, "c": 3.22}, "sites": [["Ti", "4g", 0.1664, 0.6664, 0], ["Au", "4h", 0.3697, 0.8697, 0.5], ["In", "2b", 0, 0, 0.5]], "relaxed_in": "r²SCAN", "starting_structure": "a calculated one from the Alexandria database"}, "ground_state": {"method": "r²SCAN", "program": "our DFT code", "energy_above_hull_meV_per_atom": 41, "magnetic_order": "antiferromagnetic"}, "notes_on_the_results": {"notes": ["Within 1.5 eV of the Fermi level the density of states, per eV and atom and averaged over about 0.1 eV, is highest (2.17) at +0.95 eV. Within 1.5 eV of the Fermi level it is lowest (0.29) at −0.15 eV."]}, "run_times": {"this_property": ["Our DFT code, r²SCAN single point with density of states (10 atoms, 275 k-points, 1,620-point k-mesh for the density of states, spin-polarised): 67 s on 16 vCPUs (AMD EPYC)."]}}